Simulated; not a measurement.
{"formula": "TeI", "space_group": "C2/m", "property": "Seebeck coefficient against doping and temperature", "of": {"carriers": "electrons"}, "method": {"name": "Boltzmann equation at a constant relaxation time, on r²SCAN's bands with spin–orbit coupling and without rVV10", "program": "The DFT code and BoltzTraP2 26.3.1", "known_error": "In our tests on 18 doped crystals with gaps under 1 eV in r²SCAN, it missed 76 measured coefficients by 24 μV/K in the median, and nine in ten by under 100. Our checks add no k-points between the lines that a note describes, so a value can occasionally be off by several times what they show, above all where many bands cross near an edge, as in a supercell."}, "notes": ["Each mass is that of one parabolic band with as many electrons and the same conductivity or Seebeck coefficient. Those are of the electrons alone, and count the undoped crystal's own among them.", "While one sign of carrier conducts, the coefficient depends on how the relaxation time changes with energy, and not on its length. The second set of values has scattering in proportion to the density of states, which in doped crystals missed measurements by more, nearly always falling short, and sometimes had the wrong sign.", "The highest power factor is sought among the dopings of 10¹⁷ to 10²¹ per cm³ that give the coefficient the carriers' own sign, and leave the Fermi level within 0.5 eV of the gap.", "Doping only moves the Fermi level in the static crystal's bands, which is crude at 10²¹ per cm³. Phonon drag and polarons are left out, and whether the crystal can be so doped or so heated isn't calculated.", "The remaining notes are on the crystal's structure and ground state.", "With spin–orbit coupling a gap in r²SCAN+rVV10 is usually too narrow, so it needn't be nearer the real one than the gap without."], "caution": "Some of these results are doubtful; see the notes after them.", "structure": {"cell": {"a": 15.622, "b": 4.199, "c": 12.144, "beta": 128.93}, "sites": [["Te", "4i", 0.0813, 0, 0.3433], ["Te", "4i", 0.302, 0, 0.6833], ["I", "4i", 0.1049, 0, 0.9403], ["I", "4i", 0.3431, 0, 0.3122]], "relaxed_in": "r²SCAN+rVV10", "starting_structure": "a measured one from the Crystallography Open Database"}, "values": {"net_doping_per_cm3": [1e+18, 1e+19, 1e+20, 1e+21], "seebeck_coefficient_microvolt_per_K": {"300 K": [-509, -310, -120, -18], "600 K": [-570, -377, -182, -43], "900 K": [-359, -402, -224, -68]}, "seebeck_coefficient_with_scattering_by_density_of_states_microvolt_per_K": {"300 K": [-496, -297, -99, 22], "600 K": [-544, -348, -149, 11], "900 K": [-446, -373, -181, -10]}, "seebeck_coefficient_by_axis_microvolt_per_K": {"best conducting": {"300 K": [-511, -313, -122, -21], "600 K": [-575, -380, -185, -45], "900 K": [-438, -412, -228, -70]}, "second": {"300 K": [-503, -305, -113, -8], "600 K": [-560, -368, -173, -30], "900 K": [-323, -389, -213, -61]}, "third": {"300 K": [-488, -294, -142, -51], "600 K": [-378, -383, -194, -78], "900 K": [508, -36, -240, -131]}}, "conductivity_over_relaxation_time_1e18_per_ohm_m_s": {"300 K": [0.059, 0.59, 6.1, 39], "600 K": [0.06, 0.59, 5.8, 37], "900 K": [0.17, 0.57, 5.2, 34]}, "conductivity_over_relaxation_time_by_axis_1e18_per_ohm_m_s": {"best conducting": {"300 K": [0.13, 1.3, 13, 92], "600 K": [0.13, 1.3, 13, 87], "900 K": [0.36, 1.3, 12, 80]}, "second": {"300 K": [0.049, 0.49, 4.9, 24], "600 K": [0.047, 0.46, 4.4, 23], "900 K": [0.13, 0.42, 3.8, 22]}, "third": {"300 K": [0.0013, 0.012, 0.12, 0.88], "600 K": [0.0014, 0.013, 0.13, 0.95], "900 K": [0.027, 0.019, 0.12, 0.99]}}, "undoped_seebeck_coefficient_microvolt_per_K": {"600 K": -399, "900 K": -301}, "undoped_seebeck_coefficient_with_scattering_by_density_of_states_microvolt_per_K": {"600 K": -625, "900 K": -442}, "undoped_seebeck_coefficient_by_axis_microvolt_per_K": {"best conducting": {"600 K": -583, "900 K": -409}, "second": {"600 K": -312, "900 K": -255}, "third": {"600 K": 732, "900 K": 532}}, "undoped_conductivity_over_relaxation_time_1e18_per_ohm_m_s": {"600 K": 0.0077, "900 K": 0.15}, "undoped_conductivity_over_relaxation_time_by_axis_1e18_per_ohm_m_s": {"best conducting": {"600 K": 0.015, "900 K": 0.3}, "second": {"600 K": 0.0064, "900 K": 0.12}, "third": {"600 K": 0.0019, "900 K": 0.032}}, "undoped_carriers_of_each_sign_per_cm3": {"600 K": 1e+17, "900 K": 2.2e+18}, "fermi_level_above_the_conduction_band_bottom_eV": {"300 K": [-0.1, -0.03, 0.05, 0.33], "600 K": [-0.23, -0.11, 0.03, 0.31], "900 K": [-0.31, -0.21, -0.02, 0.29]}, "conductivity_mass_in_electron_masses": {"300 K": [0.48, 0.48, 0.46, 0.72], "600 K": [0.48, 0.48, 0.48, 0.76], "900 K": [0.52, 0.53, 0.54, 0.82]}, "seebeck_mass_in_electron_masses": {"300 K": [1.1, 1.1, 0.97, 0.61], "600 K": [0.94, 0.94, 0.88, 0.72], "900 K": [0.87, 0.87, 0.85, 0.78]}, "highest_power_factor_over_relaxation_time_1e10_W_per_m_K2_s": {"300 K": 9.2, "600 K": 19, "900 K": 28}, "doping_at_that_power_factor_per_cm3": {"300 K": 6e+19, "600 K": 1e+20, "900 K": 2e+20}, "seebeck_coefficient_at_that_power_factor_microvolt_per_K": {"300 K": -155, "600 K": -164, "900 K": -169}, "gap_of_these_bands_eV": 0.76}, "ground_state": {"method": "r²SCAN+rVV10", "program": "dft", "energy_above_hull_meV_per_atom": 0, "magnetic_order": "none"}, "notes_on_the_results": {"notes": ["The undoped crystal's own electrons and holes change the coefficient by 10 μV/K or more up to 10¹⁹ per cm³ at 900 K, and the second set's often at heavier doping and lower temperature too. Those values hang on the gap, and on giving electrons and holes the same relaxation time. r²SCAN usually makes a gap too narrow.", "The bands have a gap of 0.76 eV, against a gap of 0.93 eV without spin–orbit coupling.", "Within 0.3 eV of their bottom, the conduction bands have minima at the zone-boundary point k = (1, 0, −0.5) (one valley) and at the zone-boundary point k = (1, 0, 0) (one valley, 0.05 eV higher). Here k is in the reciprocal axes of the conventional cell. Valleys with a barrier of under 15 meV between them count as one. Where two bands cross, the interpolation can make the crossing look like a valley.", "The sums count the calculated bands' states within 1.2 eV of the band edges, with BoltzTraP2's limit on the Fermi function's argument (fd._FD_XMAX) set to 60. For the second set, our script finds the mean squared velocity at each energy in bins of 0.005 meV, on up to eight randomly shifted k-meshes.", "BoltzTraP2 interpolated the bands from 693 k-points that symmetry leaves distinct, and misses further points near the edges by about 1 meV. The crystal's lattice planes lie up to 9.4 Å apart, so each k-point near a band edge was put on a line of 12 across the zone, at right angles to those planes. As a check, the sums were repeated with lines of half as many, and with a Fourier series that is smoother from one line to the next, each time with other random shifts. That changes the given tables of Seebeck coefficients and conductivities by 5% or less, with a coefficient's size taken as at least 86 μV/K and at most 500.", "The undoped values hang on the gap, and the coefficient above all on the assumption that electrons and holes have the same relaxation time. At 300 K so few carriers cross the gap that they aren't given.", "The values without an axis are for grains of all orientations side by side. In so low a symmetry the axes are the conductivity's principal ones, which are found anew at each doping and temperature. It can conduct under 5% as well along the third as it does at best, so the coefficient there is of little use, and a few carriers of the other sign can set it.", "The remaining notes are on the crystal's structure and ground state.", "At its size, the gap in r²SCAN+rVV10 is typically 20 to 40% too narrow, by our tests, and can be under half the real one."]}, "run_times": {"this_property": ["r²SCAN single point, 2 runs (8 atoms): 9 s (36 k-points) and 14 s (120 k-points) on 4 vCPUs (Intel Xeon).", "r²SCAN single point with band energies, 3 runs (8 atoms, 81 k-points): from 13 s (bands at 15 k-points) to 37 s (bands at 133 k-points) on 4 vCPUs (Intel Xeon 6975P-C), summing to 66 s.", "r²SCAN+SOC single point with band energies, 4 runs (8 atoms, 81 k-points): from 19 s (bands at 40 k-points) to 59 s (bands at 152 k-points) on 16 vCPUs (AMD EPYC), summing to 2.4 min.", "r²SCAN+SOC single point with band energies, 2 runs (8 atoms, 81 k-points): 57 s (bands at 186 k-points) and 77 s (bands at 187 k-points) on 16 vCPUs (Intel Xeon).", "BoltzTraP2, band interpolation and Boltzmann transport, 3 runs (8 atoms, 12 bands): from 35 s (693 irreducible k-points) to 48 s (519 irreducible k-points) on 4 vCPUs (AMD EPYC), summing to 2.1 min.", "BoltzTraP2, band interpolation and search for valleys (8 atoms, 12 bands, 326 irreducible k-points): 11 s on 4 vCPUs (Intel Xeon).", "Together these used 88 vCPU-minutes."]}}